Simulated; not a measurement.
{"formula": "Y4NiSe3", "space_group": "Cmmm", "property": "magnetic ground state among collinear orders", "method": {"name": "r²SCAN", "program": "dft", "known_error": "On metals with no moment on V to Ni or in an f shell in our tests, it told rightly whether a magnet has a net moment or is an antiferromagnet in 4 of 7, gave moments to 7 of 18 that have no magnetic order, and made weak magnets' moments several times too large. Its competing phases and elements may have used any of our builds. Put on one zero, their energies agreed within 0.13 meV per atom in nine of ten, but about one magnetic run in fifty ended in another state."}, "notes": ["The moments are spins alone, and a site's is that within a sphere whose radius is about 0.4 of its atom's shortest bond.", "A label such as Y1 counts that element's sites, in the structure's order."], "caution": "Some of these results are doubtful; see the notes after them.", "values": {"magnetic_order": "antiferromagnetic", "kind_of_order_is_decided_in_this_method": false, "net_moment_μB_per_formula_unit": 0.0, "site_moments_μB": {"Y1": [0.08, -0.08], "Y2": [0.08, -0.08], "Ni": [0.06, -0.06]}, "list_of_orders": [{"order": "the ground state's order", "energy_meV_per_magnetic_atom": -3.5}, {"order": "no moments", "energy_meV_per_magnetic_atom": 0}]}, "structure": {"cell": {"a": 8.337, "b": 11.545, "c": 3.959}, "sites": [["Y", "4g", 0.2724, 0, 0], ["Y", "4j", 0, 0.2635, 0.5], ["Ni", "2c", 0.5, 0, 0.5], ["Se", "2d", 0, 0, 0.5], ["Se", "4e", 0.25, 0.25, 0]], "relaxed_in": "r²SCAN", "starting_structure": "a calculated one from the Alexandria database"}, "ground_state": {"method": "r²SCAN", "program": "dft", "energy_above_hull_meV_per_atom": 45}, "notes_on_the_results": {"notes": ["By their coarse meshes of k-points, the list's energies can be several meV off.", "The magnetic order is undecided, since the lowest states are too close to rank with confidence. The values are for one of them. Spins are opposed in all of the Ni–Y2 pairs at 2.73 Å and in all of the Ni–Y1 pairs at 2.74 Å. The pairs that Se bridges at over 140° are Y–Se–Y at 5.76 Å (180°) and 5.78 Å (180°), all opposed; and Y–Se–Y at 6.03 Å (180°) and 6.08 Å (180°), all parallel. Only some starts reach its moments, and DFT often gives such a metal moments that the real one lacks, so this one's may not be real.", "This is the lowest state found from eight collinear starts. The list's distances and energies, per Y or Ni atom, are from rougher runs with fewer k-points, on the structure relaxed from parallel spins. With the two compared states relaxed and with the full k-points, this state lies 3.0 meV per Y or Ni atom below the state without moments."]}}